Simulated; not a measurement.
{"formula": "Ca3Cu2Al7", "space_group": "R-3m", "property": "surface energy and work function", "of": {"face": "(1 0 -1 1)", "terminations": ["Ca, with Al at 0.35 Å, Ca at 0.68 Å and Cu at 1.58 Å beneath it as cut", "Al, with Ca at 0.33 Å and Cu at 1.24 Å beneath it as cut"]}, "method": {"name": "r²SCAN on a slab", "program": "dft", "known_error": "In our r²SCAN tests, work functions were 0.2 eV too low on average and up to 0.7 (37 faces of 16 crystals), and five elements' mean surface energies within 21% of measurement; compounds' are untested."}, "notes": ["The surface stress is rough: in our test on one face of a metal, it went from 0.8 to 1.9 N/m with the mesh and the thickness.", "The cut breaks 29.0 Ca–Al (3.26 to 3.40 Å), 8.3 Al–Al (2.75 Å), 6.2 Ca–Ca (3.43 to 3.67 Å), 6.2 Ca–Cu (3.21 Å) and 4.1 Cu–Al (2.56 Å) bonds per nm², for the two new faces together.", "The slab's two sides differ, so its energy and stress are their means, and any pair of numbers is in the order of the terminations.", "The slab is bare and stoichiometric. A learned potential (PET-OMat) chose its cut and starting positions, from which r²SCAN relaxed it, with its middle held. A reconstruction may have been missed, and no other thickness was tried."], "structure": {"cell": {"a": 5.556, "c": 25.656}, "sites": [["Ca", "3a", 0, 0, 0], ["Ca", "6c", 0, 0, 0.1431], ["Cu", "6c", 0, 0, 0.3349], ["Al", "3b", 0, 0, 0.5], ["Al", "18h", 0.1649, 0.8351, 0.2566]], "relaxed_in": "r²SCAN", "starting_structure": "a calculated one from the Materials Project", "slab": {"atoms": 36, "thickness_A": 14.2, "surface_cell": {"a": 5.56, "b": 9.13, "gamma": 107.7}}}, "values": {"mean_surface_energy_J_per_m2": 1.08, "work_function_eV": [2.81, 3.4], "mean_tensile_surface_stress_averaged_over_directions_N_per_m": 1.1, "outer_atoms_move_out_from_slab_middle_A": [{"Ca": -0.25}, {"Al": -0.17}]}, "ground_state": {"method": "r²SCAN", "program": "dft", "energy_above_hull_meV_per_atom": 3, "magnetic_order": "none"}, "notes_on_the_results": {"notes": ["Another cut of this face gives 1.07 J/m²."]}, "run_times": {"this_property": ["The learned potential PET-OMat, first guess at the structure, which DFT may not use (12 atoms): 9 s on 4 vCPUs (AMD EPYC).", "The learned potential PET-OMat, screening and relaxations of candidate slabs, 3 runs (at most 112 atoms): from 94 s (1 face) to 3.2 min (13 faces) on 16 vCPUs, summing to 6.6 min.", "r²SCAN relaxation in a fixed cell, 5 runs (cell with vacuum): from 21 s (24 atoms, 49 k-points, 4 steps) to 99 s (72 atoms, 16 k-points, 5 steps) on 16 vCPUs (AMD EPYC), summing to 4.8 min.", "r²SCAN single point, 10 runs: from 20 s (24 atoms, 100 k-points, cell with vacuum) to 2.3 min (72 atoms, 30 k-points, cell with vacuum) on 16 vCPUs (AMD EPYC), summing to 10 min.", "Together these used 5.8 vCPU-hours.", "These runs were for 5 cuts of its faces together."]}}